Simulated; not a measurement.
{"formula": "YScO3", "space_group": "Ibca", "property": "Seebeck coefficient against doping and temperature", "of": {"carriers": "electrons"}, "method": {"name": "Boltzmann equation at a constant relaxation time, on HSE06's bands with spin–orbit coupling, as our own script fitted them to its levels and r²SCAN's", "program": "The DFT code and BoltzTraP2 26.3.1"}, "notes": ["BoltzTraP2 interpolated the bands from 76 k-points that symmetry leaves distinct, and misses further points near the edges by about 2 meV.", "Each mass is that of one parabolic band with as many electrons and the same conductivity or Seebeck coefficient.", "The values without an axis are for grains of all orientations side by side.", "While one sign of carrier conducts, the coefficient depends on how the relaxation time changes with energy, and not on its length. The second set of values has scattering in proportion to the density of states, which in doped crystals missed measurements by more, nearly always falling short, and sometimes had the wrong sign.", "The highest power factor is sought among the dopings of 10¹⁷ to 10²¹ per cm³ that give the coefficient the carriers' own sign, and leave the Fermi level within 0.5 eV of the gap.", "Doping only moves the Fermi level in the static crystal's bands, which is crude at 10²¹ per cm³. Phonon drag and polarons are left out, and whether the crystal can be so doped or so heated isn't calculated.", "The remaining notes are on the crystal's structure and ground state.", "The gap in r²SCAN is typically 20 to 30% too narrow, by our tests."], "caution": "Some of these results are doubtful; see the notes after them.", "values": {"net_doping_per_cm3": [1e+18, 1e+19, 1e+20, 1e+21], "seebeck_coefficient_microvolt_per_K": {"300 K": [-450, -256, -95, -25], "600 K": [-545, -348, -167, -52], "900 K": [-609, -412, -224, -84]}, "seebeck_coefficient_with_scattering_by_density_of_states_microvolt_per_K": {"300 K": [-395, -205, -56, 31], "600 K": [-484, -288, -110, 21], "900 K": [-542, -345, -157, -4]}, "seebeck_coefficient_by_axis_microvolt_per_K": {"a": {"300 K": [-450, -256, -95, -22], "600 K": [-544, -347, -166, -49], "900 K": [-607, -409, -221, -82]}, "b": {"300 K": [-450, -257, -96, -28], "600 K": [-548, -351, -171, -58], "900 K": [-614, -417, -229, -90]}, "c": {"300 K": [-449, -255, -95, -25], "600 K": [-543, -346, -165, -49], "900 K": [-606, -408, -220, -80]}}, "conductivity_over_relaxation_time_1e18_per_ohm_m_s": {"300 K": [0.037, 0.37, 3.3, 21], "600 K": [0.033, 0.33, 3.1, 18], "900 K": [0.027, 0.27, 2.5, 14]}, "conductivity_over_relaxation_time_by_axis_1e18_per_ohm_m_s": {"a": {"300 K": [0.037, 0.37, 3.4, 20], "600 K": [0.033, 0.33, 3.0, 17], "900 K": [0.027, 0.26, 2.4, 14]}, "b": {"300 K": [0.037, 0.37, 3.4, 24], "600 K": [0.034, 0.33, 3.1, 20], "900 K": [0.028, 0.28, 2.6, 16]}, "c": {"300 K": [0.037, 0.36, 3.3, 20], "600 K": [0.032, 0.32, 3.0, 17], "900 K": [0.026, 0.26, 2.4, 13]}}, "fermi_level_above_the_conduction_band_bottom_eV": {"300 K": [-0.07, -0.01, 0.1, 0.37], "600 K": [-0.2, -0.08, 0.07, 0.33], "900 K": [-0.36, -0.18, 0.02, 0.28]}, "conductivity_mass_in_electron_masses": {"300 K": [0.76, 0.77, 0.84, 1.3], "600 K": [0.85, 0.86, 0.92, 1.6], "900 K": [1.1, 1.1, 1.1, 1.9]}, "seebeck_mass_in_electron_masses": {"300 K": [0.71, 0.71, 0.73, 0.84], "600 K": [0.74, 0.75, 0.77, 0.88], "900 K": [0.82, 0.82, 0.84, 0.98]}, "highest_power_factor_over_relaxation_time_1e10_W_per_m_K2_s": {"300 K": 3.2, "600 K": 8.7, "900 K": 14}, "doping_at_that_power_factor_per_cm3": {"300 K": 5e+19, "600 K": 2e+20, "900 K": 3e+20}, "seebeck_coefficient_at_that_power_factor_microvolt_per_K": {"300 K": -138, "600 K": -140, "900 K": -156}, "gap_of_these_bands_eV": 5.61}, "structure": {"cell": {"a": 10.187, "b": 10.213, "c": 10.293}, "sites": [["Y", "8d", 0.25, 0.0322, 0], ["Y", "8e", 0, 0.25, 0.0361], ["Sc", "8b", 0.25, 0.25, 0.25], ["Sc", "8c", 0.4626, 0, 0.25], ["O", "16f", 0.1098, 0.1505, 0.8744], ["O", "16f", 0.1163, 0.1082, 0.1616], ["O", "16f", 0.1577, 0.1224, 0.6182]], "relaxed_in": "r²SCAN", "starting_structure": "an ordered model of a disordered alloy, made by putting other elements into a structure from the Materials Project or the Crystallography Open Database and relaxing it with the learned potential PET-OMat"}, "ground_state": {"method": "r²SCAN", "program": "dft", "energy_above_hull_meV_per_atom": 38, "magnetic_order": "none"}, "notes_on_the_results": {"notes": ["The bands are r²SCAN's, corrected by a fit to HSE06's own levels at 47 k-points. Near the edges the fit misses a point that is left out of it by about 7 meV, on average.", "The bands have a gap of 5.61 eV, against a gap of 4.54 eV in r²SCAN with spin–orbit coupling.", "Within 0.3 eV of their bottom, the conduction bands have minima at Γ (one valley).", "The remaining notes are on the crystal's structure and ground state.", "Another structure of this formula, one from the Materials Project in space group Pnma, lies 23 meV per atom below the crystal."], "on_the_method": {"known_error": "In our only tests with gaps over 1 eV in r²SCAN, on three oxides and TiCoSb, whose gaps reach 2.2 eV, it fell short of all 14 measured coefficients, typically by a third."}}, "run_times": {"this_property": ["r²SCAN+SOC single point with band energies, 6 runs (40 atoms, 3×3×3 k-mesh): from 25 s (bands at 5 k-points) to 86 s (bands at 38 k-points) on 16 vCPUs (AMD EPYC), summing to 5.1 min.", "Gaussian-process model of a hybrid's correction to the bands, 4 runs: 1 to 3 s each on 4 vCPUs (AMD EPYC), summing to 8 s.", "HSE06+SOC single point with band energies, 7 runs (40 atoms, 2×2×2 k-mesh, bands at 6 k-points, light settings): 2.2 to 14 min each on 32 vCPUs, summing to 30 min.", "BoltzTraP2, band interpolation and Boltzmann transport (40 atoms, 37 bands, 76 irreducible k-points): 9 s on 4 vCPUs (AMD EPYC).", "BoltzTraP2, band interpolation and search for valleys (40 atoms, 37 bands, 76 irreducible k-points): 3 s on 4 vCPUs (AMD EPYC).", "Together these used 17 vCPU-hours."]}}